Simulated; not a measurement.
{"formula": "CoSbTe3", "space_group": "Pnma", "property": "band gap", "method": {"name": "HSE06, without phonons or spin–orbit coupling, but for the values that name the coupling", "program": "dft", "known_error": "In our tests on eight compounds of Cr, Fe, Co or Ni without moments, HSE06's gap was always wider than the measured one, by 0.5 to 2.3 eV, about as much as it lay above plain r²SCAN's."}, "notes": ["If this gap lies between the filled and the empty d levels of Co, HSE06 may overstate it, since in pyrite it sets such levels over 1 eV farther apart than GW does (Zhang and Jiang, 2021, Front. Chem. 9, 747972).", "HSE06's band edges were sought on its k-mesh, at points where the ground state's bands lie at or near their edges, and where its own levels pointed to a narrower gap. So a place that symmetry doesn't fix is usually taken from those bands, and is only rough.", "The change that spin–orbit coupling makes to the gap is from HSE06 made self-consistent with it.", "Coordinates of k are in the reciprocal axes of the conventional cell."], "caution": "The crystal's structure or ground state is in some doubt; see the notes after the results.", "structure": {"cell": {"a": 9.51, "b": 3.958, "c": 13.944}, "sites": [["Co", "4c", 0.1623, 0.25, 0.0448], ["Sb", "4c", 0.0084, 0.25, 0.6633], ["Te", "4c", 0.1808, 0.25, 0.4869], ["Te", "4c", 0.2842, 0.25, 0.2088], ["Te", "4c", 0.4956, 0.25, 0.5978]], "relaxed_in": "r²SCAN+rVV10", "starting_structure": "a guess, made by putting other elements into a known structure and scaling its cell"}, "values": {"band_gap_eV": 0.23, "gap_type": "indirect", "valence_top_at": "Γ", "conduction_bottom_at": "zone-boundary point k = (0, 0.5, 0.5)", "least_direct_gap_eV": 0.61, "least_direct_gap_at": "near k = (0, 0, 0.32)", "band_gap_with_spin_orbit_eV": 0.13, "least_direct_gap_with_spin_orbit_eV": 0.51}, "ground_state": {"method": "r²SCAN+rVV10", "program": "dft", "energy_above_hull_meV_per_atom": 67, "band_gap_eV": 0.0, "band_gap_with_spin_orbit_eV": 0.0, "magnetic_order": "none"}, "notes_on_the_results": {"notes": ["The remaining notes are on the crystal's structure and ground state.", "The ground state's bands, in r²SCAN+rVV10, touch or overlap only slightly, and that functional can close a real gap.", "Spin–orbit coupling takes the ground state's density of states at the Fermi level from 0.03 to 0.07 per eV per atom."]}, "run_times": {"this_property": ["HSE06 single point with band energies, 6 runs (20 atoms): from 37 s (24 k-points, bands at 5 k-points) to 88 s (32 k-points, bands at 6 k-points) on 32 vCPUs, summing to 6.1 min.", "HSE06 single point with band energies, 3 runs (20 atoms, 10 k-points): from 42 s (bands at 6 k-points) to 48 s (bands at 10 k-points) on 16 vCPUs (AMD EPYC), summing to 2.3 min.", "HSE06 single point, 2 runs (20 atoms): 35 s (32 k-points) and 46 s (24 k-points) on 32 vCPUs.", "HSE06 single point (20 atoms, 10 k-points): 28 s on 16 vCPUs (AMD EPYC).", "HSE06+SOC single point with band energies, 3 runs (20 atoms, 24 k-points): from 19 min (bands at 8 k-points) to 27 min (bands at 7 k-points) on 8 vCPUs (AMD EPYC), summing to 68 min.", "Together these used 14 vCPU-hours."]}}